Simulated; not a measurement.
{"material": "amorphous SiO₂/largely crystalline HfO₂ with an oxide layer of 50% Nb and 50% Ta", "family": "dipole layers between amorphous silica and largely crystalline hafnia", "design": {"dopant": "Nb", "codopant": "Ta", "share": 50}, "added_cations_1e14_per_cm2": {"Nb": 3.63, "Ta": 3.63}, "method": "Learned potentials made this structure. NEP89 quenched the two films, and PET-MAD relaxed them, and then, with every mass set to 25 u, melted the middle of the stack at 5000 K, held it at 3200 K for 4.5 ps, cooled it to 1400 K in 9 ps and then to 100 K, and relaxed it. r²SCAN at 500 eV (PAW, Γ point, dipole correction) then relaxed it for up to 12 steps, towards 0.12 eV/Å. Atoms tagged 0 stayed where the potentials put them, and those tagged 2 moved as one body. The undoped stacks' and crystalline oxides' values were calculated beforehand in the DFT code, with the same PAW files. A threshold shift is the vacuum step of a blank, which is the same stack with a layer of HfO₂, less this stack's.", "check_against_measurements": "This method missed its check: for six elements, differences between mean shifts were 0.32 V off, where 0.25 was allowed and predicting no change gives 0.44. That supports a large change's direction, and not its size. The other quantities are unchecked. No measured shift was compared for Nb.", "limits": "There is no silicon channel, gate metal or fixed charge, and the layer was put at the interface by hand. The potentials have no explicit long-range electrostatics. PET-MAD's energies favour large dipoles more than r²SCAN's do, so it probably exaggerates differences between layers. The slab's free faces can set its gap. The melt's height is fixed by an assumed volume for each oxide, which the added thickness mostly repeats.", "note": "This is one small glass. Its step scatters from glass to glass by 0.6 to 1.2 V, depending on the layer, so only the mean of many is a prediction. A state's shares are as the DFT code divides it among the atoms, and another division would give other shares.", "zero_of_the_shifts": "The blank only adds HfO₂ to HfO₂, which should shift nothing, yet its vacuum step lies 0.26 ± 0.05 V from that of the stack with no layer, for an unknown cause. So the zero of these shifts is unsure by about that much, and those from the blank were mostly more negative than the measured ones. This layer's mean shift is negative from the blank and positive from the stack with no layer, so the calculation doesn't show which way it moves a threshold.", "threshold_shift_of_all_cells_V": {"mean": -0.201, "standard_error": 0.067, "cells": 128, "mean_from_the_stack_with_no_layer": 0.063}, "r2SCAN": {"vacuum_step_hafnia_less_silica_eV": -1.252, "slab_gap_eV": 3.193, "highest_filled_state_shares": {"Si": 0.07, "O": 0.93, "Hf": 0.0, "Ta": 0.0, "Nb": 0.0}, "lowest_empty_state_shares": {"Si": 0.0, "O": 0.34, "Hf": 0.05, "Ta": 0.06, "Nb": 0.54}, "threshold_shift_V": -0.141, "largest_force_left_eV_per_angstrom": 0.075, "dopants": {"Nb": {"effective_coordination_number": 5.27, "oxygen_bond_angstrom": 1.962, "share_of_its_oxygens_on_Si": 0.14, "share_of_its_oxygens_on_Hf": 0.67}, "Ta": {"effective_coordination_number": 4.71, "oxygen_bond_angstrom": 1.926, "share_of_its_oxygens_on_Si": 0.28, "share_of_its_oxygens_on_Hf": 0.44}}, "Si_O_Si_bridges": 42, "oxygens_on_one_Si": 11, "O_O_bonds": 0}, "structure_from_the_learned_potentials": {"cell_angstrom": [10.5, 10.5, 30.0], "elements": "Si O O O O O O O O O Si Si O Si O O O O O Si O O Si Si Si O O Si O O O O O Si Si Si Si O O O Si O Si O O Si O Si O O O O O O O Si Si O O Si O Si Si O O Si O O O O O Si Hf Hf O Hf Hf O O O Hf O Hf O O O O O O O O O O O Hf Hf O O O O O O O O O O O Hf O O O Hf O Hf Hf O Hf O O Hf O Hf Hf O O Hf O O Hf O O Hf Hf O Hf O O O Hf O Hf O O Hf Ta Nb O O O Nb Nb Ta O O O O O O O Ta Ta O O Nb O O O O O O O O", "tags": "0100100000001111101000011001101000111101010101101010101100100110000111101112121222122222222111221122211212211212121112121222111221112121111212211111111111111111111111111111", "positions_angstrom": [[1.001, 0.464, 6.352], [0.058, 7.618, 12.04], [0.733, 9.462, 5.726], [10.414, 1.648, 6.011], [0.923, 10.108, 12.44], [9.079, 9.995, 8.69], [3.467, 5.588, 7.565], [7.79, 6.24, 5.364], [2.524, 7.428, 5.739], [0.857, 7.606, 7.677], [3.625, 1.691, 6.816], [9.263, 5.832, 5.947], [10.459, 1.028, 10.442], [0.037, 0.936, 12.09], [2.713, 2.277, 14.516], [7.351, 3.447, 12.58], [8.038, 6.979, 11.275], [1.061, 4.887, 7.914], [6.488, 3.918, 15.026], [0.24, 6.236, 8.307], [2.949, 3.075, 7.303], [9.174, 3.035, 8.044], [0.988, 7.881, 6.075], [9.588, 6.449, 11.416], [3.729, 4.271, 11.058], [4.939, 6.402, 5.416], [7.831, 2.153, 5.986], [6.238, 2.538, 15.856], [10.336, 6.213, 9.918], [4.55, 7.909, 7.496], [5.277, 3.81, 10.971], [6.599, 3.22, 8.044], [0.977, 0.293, 7.958], [2.572, 4.368, 8.177], [6.863, 3.552, 11.078], [0.087, 10.379, 9.272], [3.826, 7.149, 12.177], [7.233, 9.199, 10.559], [10.41, 6.859, 5.354], [5.43, 7.758, 12.079], [3.802, 6.824, 6.531], [7.511, 2.304, 10.224], [9.294, 2.764, 6.42], [7.674, 4.634, 10.046], [5.089, 1.95, 6.148], [6.669, 7.743, 10.991], [2.932, 3.99, 9.681], [7.906, 3.385, 9.021], [2.088, 0.195, 16.17], [3.947, 0.714, 8.049], [0.683, 2.27, 12.765], [9.305, 6.053, 7.571], [0.82, 9.134, 10.021], [6.349, 5.993, 7.526], [7.433, 2.49, 16.991], [1.936, 3.13, 13.403], [7.565, 9.588, 9.02], [6.233, 4.165, 5.589], [9.022, 0.662, 12.696], [6.339, 5.727, 5.92], [6.504, 0.295, 8.794], [4.992, 0.58, 9.278], [1.14, 8.739, 11.581], [2.498, 0.951, 5.904], [7.126, 8.416, 8.001], [6.422, 2.822, 6.457], [9.533, 4.225, 5.695], [2.674, 8.214, 11.773], [5.772, 7.11, 9.791], [2.955, 3.499, 12.213], [4.509, 0.61, 10.714], [5.906, 7.376, 8.231], [2.062, 3.105, 20.4], [8.985, 3.106, 20.544], [8.994, 9.31, 18.929], [8.897, 7.063, 24.217], [5.444, 7.879, 20.604], [1.893, 8.317, 22.632], [3.61, 6.927, 20.503], [1.897, 0.342, 22.827], [3.646, 9.729, 23.116], [5.396, 8.317, 22.634], [9.452, 2.723, 16.704], [0.149, 5.913, 24.64], [3.646, 3.106, 24.587], [8.896, 5.59, 22.831], [0.146, 8.353, 24.589], [5.394, 3.066, 22.631], [7.142, 3.105, 24.587], [7.146, 8.355, 24.592], [3.647, 0.666, 24.641], [2.704, 1.938, 18.453], [3.647, 4.348, 21.002], [0.289, 5.655, 17.108], [3.646, 4.478, 23.116], [0.146, 9.728, 23.119], [1.873, 4.717, 19.11], [1.529, 4.548, 14.157], [0.147, 3.104, 24.585], [7.145, 0.666, 24.646], [1.897, 3.068, 22.631], [5.52, 9.389, 19.246], [0.04, 4.405, 20.907], [3.647, 5.915, 24.643], [9.504, 3.712, 18.61], [8.895, 8.317, 22.634], [5.398, 0.341, 22.827], [0.014, 0.267, 19.6], [1.841, 9.973, 19.258], [5.395, 5.592, 22.828], [5.207, 7.084, 18.461], [7.146, 9.728, 23.121], [0.437, 1.908, 20.567], [1.898, 7.062, 24.214], [5.291, 3.159, 20.457], [0.382, 6.966, 20.269], [7.184, 0.084, 19.282], [8.895, 0.341, 22.832], [9.954, 0.929, 17.768], [5.397, 1.813, 24.214], [7.169, 3.879, 20.916], [8.896, 1.813, 24.216], [5.396, 7.063, 24.217], [7.144, 5.916, 24.641], [8.57, 1.245, 20.087], [3.809, 0.357, 19.419], [3.59, 1.832, 20.812], [0.147, 0.665, 24.641], [1.897, 1.814, 24.214], [7.167, 9.902, 17.314], [4.239, 8.313, 15.853], [1.989, 8.229, 20.418], [7.145, 4.478, 23.116], [5.048, 4.26, 18.86], [0.147, 4.478, 23.115], [3.666, 9.484, 20.988], [7.274, 9.464, 20.98], [2.399, 7.633, 18.291], [8.854, 7.882, 20.497], [1.899, 5.592, 22.824], [5.706, 7.643, 14.347], [3.642, 8.356, 24.586], [8.895, 3.067, 22.632], [3.692, 5.626, 18.811], [7.918, 0.099, 14.137], [2.327, 8.789, 16.778], [9.159, 0.938, 15.556], [6.66, 1.338, 14.768], [1.84, 7.327, 15.535], [5.519, 8.546, 17.308], [7.967, 4.66, 13.908], [9.214, 9.834, 16.794], [8.879, 6.433, 18.989], [3.647, 5.872, 11.232], [5.694, 1.429, 19.444], [9.385, 5.285, 12.536], [0.33, 8.935, 16.952], [0.07, 9.354, 21.042], [3.197, 5.208, 16.781], [2.71, 1.935, 16.426], [1.679, 5.485, 15.821], [9.189, 4.02, 15.196], [7.112, 6.922, 20.788], [10.424, 5.464, 18.98], [8.753, 9.121, 15.112], [3.899, 9.838, 17.59], [7.089, 6.269, 13.88], [4.693, 2.238, 16.361], [6.614, 7.62, 16.153], [6.592, 9.346, 13.731], [3.953, 6.802, 13.728], [1.13, 3.04, 16.498]]}, "structure_after_r2SCAN": {"cell_angstrom": [10.5, 10.5, 30.0], "elements": "Si O O O O O O O O O Si Si O Si O O O O O Si O O Si Si Si O O Si O O O O O Si Si Si Si O O O Si O Si O O Si O Si O O O O O O O Si Si O O Si O Si Si O O Si O O O O O Si Hf Hf O Hf Hf O O O Hf O Hf O O O O O O O O O O O Hf Hf O O O O O O O O O O O Hf O O O Hf O Hf Hf O Hf O O Hf O Hf Hf O O Hf O O Hf O O Hf Hf O Hf O O O Hf O Hf O O Hf Ta Nb O O O Nb Nb Ta O O O O O O O Ta Ta O O Nb O O O O O O O O", "tags": "0100100000001111101000011001101000111101010101101010101100100110000111101112121222122222222111221122211212211212121112121222111221112121111212211111111111111111111111111111", "positions_angstrom": [[1.001, 0.464, 6.352], [0.138, 7.665, 12.04], [0.733, 9.462, 5.726], [10.414, 1.648, 6.011], [1.062, 10.145, 12.422], [9.079, 9.995, 8.69], [3.467, 5.588, 7.565], [7.79, 6.24, 5.364], [2.524, 7.428, 5.739], [0.857, 7.606, 7.677], [3.625, 1.691, 6.816], [9.263, 5.832, 5.947], [10.552, 1.053, 10.436], [0.213, 0.997, 12.081], [2.984, 2.366, 14.529], [7.448, 3.551, 12.606], [8.121, 6.994, 11.261], [1.061, 4.887, 7.914], [6.75, 4.034, 15.096], [0.24, 6.236, 8.307], [2.949, 3.075, 7.303], [9.174, 3.035, 8.044], [0.988, 7.881, 6.075], [9.68, 6.492, 11.406], [3.835, 4.306, 11.039], [4.939, 6.402, 5.416], [7.831, 2.153, 5.986], [6.56, 2.656, 15.932], [10.393, 6.242, 9.915], [4.55, 7.909, 7.496], [5.368, 3.815, 10.947], [6.599, 3.22, 8.044], [0.977, 0.293, 7.958], [2.572, 4.368, 8.177], [6.953, 3.585, 11.104], [0.103, 10.382, 9.277], [3.946, 7.178, 12.229], [7.285, 9.214, 10.563], [10.41, 6.859, 5.354], [5.54, 7.821, 12.099], [3.802, 6.824, 6.531], [7.563, 2.318, 10.246], [9.294, 2.764, 6.42], [7.726, 4.65, 10.03], [5.089, 1.95, 6.148], [6.747, 7.752, 10.981], [2.989, 4.056, 9.683], [7.906, 3.385, 9.021], [2.453, 0.349, 16.243], [3.947, 0.714, 8.049], [0.888, 2.296, 12.799], [9.305, 6.053, 7.571], [0.867, 9.145, 10.02], [6.349, 5.993, 7.526], [7.78, 2.62, 17.042], [2.138, 3.181, 13.426], [7.565, 9.588, 9.02], [6.233, 4.165, 5.589], [9.198, 0.785, 12.693], [6.339, 5.727, 5.92], [6.504, 0.295, 8.794], [4.987, 0.564, 9.278], [1.239, 8.765, 11.574], [2.498, 0.951, 5.904], [7.126, 8.416, 8.001], [6.422, 2.822, 6.457], [9.533, 4.225, 5.695], [2.758, 8.205, 11.802], [5.821, 7.123, 9.802], [3.102, 3.5, 12.189], [4.516, 0.576, 10.718], [5.906, 7.376, 8.231], [2.54, 3.26, 20.385], [9.472, 3.245, 20.533], [9.455, 9.48, 18.909], [9.403, 7.222, 24.204], [5.916, 8.055, 20.587], [2.399, 8.476, 22.62], [4.091, 7.087, 20.494], [2.402, 0.501, 22.814], [4.152, 9.888, 23.103], [5.901, 8.476, 22.622], [9.788, 2.881, 16.695], [0.655, 6.072, 24.627], [4.151, 3.265, 24.575], [9.402, 5.749, 22.818], [0.652, 8.512, 24.576], [5.9, 3.226, 22.618], [7.648, 3.264, 24.574], [7.651, 8.514, 24.579], [4.153, 0.825, 24.628], [3.065, 2.092, 18.491], [4.145, 4.504, 20.982], [0.736, 5.794, 17.119], [4.152, 4.637, 23.103], [0.652, 9.887, 23.106], [2.34, 4.884, 19.121], [1.778, 4.627, 14.152], [0.652, 3.264, 24.572], [7.651, 0.825, 24.633], [2.402, 3.227, 22.618], [5.996, 9.553, 19.217], [0.522, 4.561, 20.895], [4.152, 6.074, 24.63], [9.931, 3.878, 18.605], [9.401, 8.476, 22.622], [5.904, 0.501, 22.814], [0.503, 0.438, 19.555], [2.315, 10.098, 19.225], [5.901, 5.751, 22.815], [5.64, 7.245, 18.435], [7.651, 9.887, 23.108], [0.912, 2.061, 20.557], [2.403, 7.221, 24.202], [5.787, 3.324, 20.431], [0.863, 7.13, 20.284], [7.656, 0.249, 19.262], [9.401, 0.5, 22.819], [10.358, 1.097, 17.738], [5.902, 1.972, 24.202], [7.662, 4.031, 20.91], [9.402, 1.972, 24.203], [5.901, 7.222, 24.204], [7.65, 6.075, 24.628], [9.048, 1.396, 20.074], [4.279, 0.529, 19.408], [4.082, 1.995, 20.798], [0.652, 0.824, 24.629], [2.403, 1.974, 24.201], [7.608, 10.041, 17.293], [4.591, 8.472, 15.84], [2.47, 8.379, 20.418], [7.65, 4.638, 23.103], [5.517, 4.409, 18.825], [0.653, 4.638, 23.102], [4.159, 9.652, 20.966], [7.753, 9.644, 20.967], [2.846, 7.762, 18.3], [9.343, 8.071, 20.486], [2.404, 5.752, 22.812], [5.929, 7.755, 14.335], [4.148, 8.515, 24.573], [9.401, 3.226, 22.62], [4.154, 5.769, 18.793], [8.171, 0.201, 14.168], [2.727, 8.928, 16.806], [9.497, 1.093, 15.53], [6.94, 1.436, 14.862], [2.222, 7.461, 15.58], [5.934, 8.71, 17.29], [8.169, 4.744, 13.918], [9.629, 9.999, 16.762], [9.365, 6.618, 18.988], [3.789, 5.896, 11.288], [6.163, 1.59, 19.424], [9.533, 5.311, 12.503], [0.74, 9.083, 16.942], [0.555, 9.544, 21.019], [3.588, 5.306, 16.763], [3.044, 2.099, 16.449], [2.074, 5.602, 15.795], [9.447, 4.156, 15.192], [7.593, 7.114, 20.754], [10.886, 5.619, 18.991], [9.101, 9.27, 15.098], [4.341, 9.993, 17.576], [7.305, 6.358, 13.876], [5.014, 2.379, 16.434], [6.955, 7.772, 16.086], [6.851, 9.442, 13.73], [4.147, 6.838, 13.778], [1.475, 3.222, 16.511]]}, "run_times": ["melt and quench of 2 cells with the learned potential PET-MAD, 64 runs (172 atoms): 2,566 to 5,999 s each on 4 vCPUs (AMD EPYC, Intel Xeon).", "r²SCAN relaxation, 128 runs (172 atoms): 135 to 1,030 s each on 16 vCPUs (AMD EPYC, Intel Xeon).", "HSE06 single point, 4 runs (172 atoms): 442 to 1,088 s each on 16 vCPUs (AMD EPYC, Intel Xeon)."]}